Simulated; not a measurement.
{"formula": "Co2CrS4", "space_group": "Imma", "property": "effective masses", "method": {"name": "r²SCAN without spin–orbit coupling or phonons, as the bare bands' conductivity masses, averaged over each edge's carriers at 300 K", "program": "The DFT code and BoltzTraP2 26.3.1", "known_error": "We have no test on magnets, whose masses depend strongly on the functional."}, "notes": ["A carrier's mass is the harmonic mean over directions.", "The distance to the next band is the least at one k-point, among the states within 0.1 eV of the edge.", "The moments are held in their order, which a real crystal may have lost at 300 K. Another order, even of nearly the same energy, can halve or double a heavy mass.", "Values are capped at 50 mₑ. A heavier mass is only rough, and the interpolation's noise can make it far too light.", "The remaining notes are on the crystal's structure and ground state.", "r²SCAN's large moments can open a gap in a chalcogenide or pnictide of Fe, Co or Ni that is really a metal, as FeSe is, though a real gap may also be over twice as wide.", "r²SCAN can choose the wrong magnetic order, or give one to a crystal that really has none."], "caution": "Some of these results are doubtful; see the notes after them.", "values": {"electron_mass_mₑ": 1.3, "electron_masses_by_direction_mₑ": {"along a": 1.2, "along c": 1.2, "along b": 1.3}, "electron_density_of_states_mass_mₑ": 2.0, "effective_density_of_conduction_states_at_300_K_per_cm3": 6.9e+19, "distance_to_the_next_conduction_band_of_its_spin_eV": 0.0, "hole_mass_mₑ": 0.64, "hole_masses_by_direction_mₑ": {"along b": 0.32, "along a": 0.65, "along c": "over 50"}, "hole_density_of_states_mass_mₑ": 1.4, "effective_density_of_valence_states_at_300_K_per_cm3": 4.1e+19, "distance_to_the_next_valence_band_of_its_spin_eV": 0.18}, "structure": {"cell": {"a": 6.831, "b": 6.86, "c": 9.707}, "sites": [["Co", "4a", 0, 0, 0], ["Co", "4e", 0, 0.25, 0.6251], ["Cr", "4c", 0.25, 0.25, 0.25], ["S", "8h", 0, 0.0123, 0.2355], ["S", "8i", 0.2231, 0.25, 1.0045]], "relaxed_in": "r²SCAN", "starting_structure": "a calculated one from the Alexandria database"}, "ground_state": {"method": "r²SCAN", "program": "dft", "energy_above_hull_meV_per_atom": 35, "magnetic_order": "antiferromagnetic"}, "notes_on_the_results": {"notes": ["Holes: 0.32 mₑ along b, 0.65 along a and 78 along c, with a harmonic mean of 0.64. Their density-of-states mass, with all bands and valleys, is 1.38 mₑ. At the edge's own wavevector, the next band of its spin lies 0.26 eV lower. Among the states within 0.1 eV of the edge, that vertical distance falls to about 0.18 eV.", "The gap of these bands, 0.31 eV, is well under HSE06's, 1.46, but HSE06 can overstate the gaps of such compounds, so either may be the nearer.", "The real crystal may be a metal, without these band edges.", "The magnetic cell is twice as large as the crystal's primitive cell. That folds the bands, so the next band can be the same one, brought from another wavevector."]}, "run_times": {"this_property": ["r²SCAN single point with band energies, 9 runs (28 atoms, 96 k-points, spin-polarised): from 32 s (bands at 1 k-point) to 2.4 min (bands at 160 k-points) on 16 vCPUs (AMD EPYC), summing to 15 min.", "BoltzTraP2, band interpolation and Boltzmann transport (28 atoms, 20 bands, 674 irreducible k-points): 20 s on 4 vCPUs (Intel Xeon).", "Together these used 3.9 vCPU-hours."]}}